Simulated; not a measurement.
{"formula": "VMoMn4", "space_group": "C2", "property": "plasma frequency and Fermi velocity", "method": {"name": "r²SCAN", "program": "The DFT code and BoltzTraP2 26.3.1", "known_error": "In our tests on 28 metals, its plasma frequencies missed the measured ones by 13% in the median and were mostly too high, most of all in the magnets Fe and FeSn, at 1.7 and 2.6 times the measured."}, "notes": ["BoltzTraP2 interpolated the bands from 951 irreducible k-points. The sums over the Fermi surface are at 300 K, without spin–orbit coupling. The plasma frequency is Drude's, unscreened. All electrons are taken to have one mean free path λ, which isn't calculated. Correlations that make electrons heavier are left out.", "These are the figures of the magnetic order that is given, and can change much with that order.", "The remaining notes are on the crystal's structure and ground state.", "The crystal's structure is within 0.1 Å of space group I-4.", "r²SCAN can give a metal moments that are too large, or that the real one lacks, and can choose the wrong order."], "structure": {"cell": {"a": 6.806, "b": 6.927, "c": 4.822, "beta": 134.52}, "sites": [["V", "2a", 0, 0, 0], ["Mo", "2b", 0, 0.2488, 0.5], ["Mn", "4c", 0.0227, 0.6214, 0.7643], ["Mn", "4c", 0.2448, 0.8828, 0.7359]], "relaxed_in": "r²SCAN", "starting_structure": "a calculated one from the Alexandria database"}, "values": {"plasma_frequency_eV": 1.42, "rms_fermi_velocity_1e5_m_per_s": 1.24, "resistivity_times_mean_free_path_1e-16_ohm_m2": 32.7, "lowest_plasma_frequency_eV": 1.19, "highest_plasma_frequency_eV": 1.65, "resistivity_times_mean_free_path_along_best_axis_1e-16_ohm_m2": 25.2, "resistivity_times_mean_free_path_along_worst_axis_1e-16_ohm_m2": 42.3}, "ground_state": {"method": "r²SCAN", "program": "dft", "energy_above_hull_meV_per_atom": 211, "magnetic_order": "antiferromagnetic"}, "notes_on_the_results": {"notes": ["The plasma frequency is 1.65 eV at 6° from the normal to the bc plane, 1.37 along b and 1.19 at 6° from c, with a root mean square of 1.42. On their own k-mesh, these sums have 0.67 states per eV and atom at the Fermi level.", "The resistivity times λ is 25.2 × 10⁻¹⁶ Ω m² at 12° from the normal to the bc plane, 35.2 along b and 42.3 at 12° from c, with a harmonic mean of 32.7.", "The remaining notes are on the crystal's structure and ground state.", "The crystal's relaxation began in space group F-43m with 6 atoms in the primitive cell, and didn't keep that symmetry."]}, "run_times": {"this_property": ["r²SCAN single point with band energies, 6 runs (12 atoms, 864 k-points, spin-polarised): from 64 s (bands at 141 k-points) to 4.5 min (bands at 475 k-points) on 16 vCPUs, summing to 13 min.", "BoltzTraP2, band interpolation and Boltzmann transport, 3 runs (12 atoms, 18 bands): from 7 s (345 irreducible k-points) to 8 s (951 irreducible k-points) on 4 vCPUs (Intel Xeon), summing to 23 s.", "Together these used 3.4 vCPU-hours."]}}